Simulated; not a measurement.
{"formula": "Ge", "space_group": "P6_3/mmc", "property": "point defect", "of": {"defect": "In on Ge's site", "site": ["Ge", "4f", "1/3", "2/3", 0.1559]}, "method": {"name": "r²SCAN supercell at one k-point, searched from several starting structures in PBEsol, corrected for its size, and set against HSE06's band edges", "program": "VASP 6.6.1, with our DFT code for the band edges and the permittivity, and pydefect 0.10.1 for the correction", "known_error": "Twenty-four acceptors' levels were 0.26 eV from measured ones on average, and mostly too deep; formation energies were 0.5 eV off for Schottky and Frenkel pairs, nearly all in halides, and a like calculation of neutral oxygen vacancies was 0.8 eV off."}, "notes": ["Charges from +1 to −1 were calculated, in a supercell of 56 atoms whose images lie 10.6 Å apart. There, at one mean-value k-point, away from Γ, VASP relaxed eight defect structures with PBEsol, and then, with r²SCAN, the best at each charge that the defect held. A relaxation stops, often at its first step in the second functional, once it is predicted to gain under 4 meV more in the first or 8 meV in the second, and that gain is counted. One that runs out of steps may have up to 50 meV left. The size correction (after Kumagai and Oba) uses a static permittivity of 14.6 to 15.7 by axis, from our DFT code's perturbation theory with r²SCAN. That functional gives this crystal a direct gap of only 0.27 eV, so the permittivity is a rough one, from a coarse k-mesh that avoids the points of high symmetry. Of two sites it is on the one that is lowest at a charge of −1, by 0.02 eV in PBEsol. Its other charges were started only there, and on another site its levels may differ.", "Only the nearest neighbours are listed, so longer bonds may be left out."], "caution": "Some of these results are doubtful; see the notes after them.", "structure": {"cell": {"a": 4.004, "c": 13.144}, "sites": [["Ge", "4e", 0, 0, 0.0932], ["Ge", "4f", "1/3", "2/3", 0.1559]], "relaxed_in": "r²SCAN", "starting_structure": "a calculated one from the Materials Project"}, "values": {"host_band_gap_eV": 0.57, "stable_charges": [0, -1], "transition_levels": [{"charges": "0/-1", "above_valence_band_eV": 0.02, "below_conduction_band_eV": 0.55, "kind": "shallow acceptor"}], "formation_energy_with_fermi_level_at_valence_band_top_eV": {"0": 0.67, "-1": 0.69}, "formation_energy_with_fermi_level_in_mid_gap_eV": 0.41, "growth_for_these_energies": {"favours_the_defect": "most", "chemical_potentials_from_elements_at_0_K_eV": {"In": 0.0, "Ge": 0.0}, "in_equilibrium_with": ["the phases into which the crystal would decompose, in its place", "elemental Ge", "elemental In"]}}, "measured": ["Measured on Ge (Fd-3m): defect level above the valence band 0.0112 eV (for In, acceptor, ionization energy).", "Measured on Ge (diamond, Fd-3m): defect level above the valence band 0.0112 eV (for In, acceptor).", "Measured on Ge (diamond, Fd-3m): defect level above the valence band 0.012 eV (for In, shallow acceptor).", "Measured on Ge (Fd-3m): defect level above the valence band 11.99 meV (for In, acceptor, ground state).", "Measured on Ge (diamond, Fd-3m): defect level above the valence band 0.0112 eV (for In, acceptor, substitutional)."], "ground_state": {"method": "r²SCAN", "program": "our DFT code", "energy_above_hull_meV_per_atom": 8, "magnetic_order": "none"}, "notes_on_the_results": {"notes": ["Aligned by the mean electrostatic potential, HSE06's valence-band top lies 0.11 eV below r²SCAN's, and its conduction-band bottom 0.17 eV above r²SCAN's, whose gap is 0.28 eV with the supercell's settings. Unless it is said below, a deep level stays put while those edges move, so its depth changes by that edge's shift.", "The level (0/−1) is shallow: no deeper state of its hole was found by a search that began in PBEsol, and a hydrogen-like model with a calculated band mass of 0.36 free-electron masses binds it by roughly 0.022 eV.", "At a charge of −1, it has 4 Ge at 2.57 Å, where Ge had 4 Ge at 2.46 Å.", "These energies put the crystal 8 meV per atom above its competing phases of other formulas, which is within the functional's error, so it is taken as level with them, which narrows the chemical potentials' range or fixes them.", "With the Fermi level at the valence-band top, the formation energy is 1.21 eV at a charge of +1. By these runs that charge is never stable, and in a larger cell the defect may not keep it.", "The remaining notes are on the crystal's structure and ground state.", "Another structure of this formula, a measured one (COD 9011999) in space group Fd-3m, lies 7 meV per atom below the crystal.", "In r²SCAN, a gap as narrow as this crystal's is often half the real one, or less."]}, "run_times": {"this_property": ["Our DFT code, r²SCAN single point (8 atoms, 72 k-points): 5 s on 4 vCPUs (AMD EPYC).", "Our DFT code, HSE06 single point with band energies, 2 runs (8 atoms, 98 k-points): 35 s (bands at 1 k-point) and 49 s (bands at 3 k-points) on 16 vCPUs (AMD EPYC).", "Our DFT code, r²SCAN single point with band energies (8 atoms, 147 k-points, bands at 4 k-points): 6 s on 4 vCPUs (AMD EPYC).", "Our DFT code, r²SCAN DFPT permittivity and Born charges with their ground state (8 atoms, 72 k-points): 4.7 min on 4 vCPUs (AMD EPYC).", "Our DFT code, r²SCAN DFPT Γ-point phonons with their ground state (8 atoms, 72 k-points): 3.4 min on 16 vCPUs (AMD EPYC).", "pydefect, finite-size charge corrections, 8 runs: 3 s each on 4 vCPUs (Intel Xeon), summing to 24 s.", "Its runs, timed or not, include those on the perfect crystal, and any on an element, but not those behind its hull of competing phases."]}}